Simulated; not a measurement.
{"material": "amorphous Ge₃₃Se₆₁Te₆", "family": "infrared chalcogenide glasses", "design": {"base": "Se", "second": "Te", "second_percent": 6, "third": "Ge", "third_percent": 33, "fourth": null, "fourth_percent": 0}, "nominal_atomic_percent": {"Ge": 33.0, "Se": 61.0, "Te": 6.0}, "method": "One cell of this glass, which learned potentials quenched from the melt and DFT then relaxed. One cell's values scatter about the glass's. The melts were cooled under a load, which was chosen to bring six trial glasses near their measured densities. So fast a quench leaves more disorder than a real glass has, and the composition may really crystallise or unmix. VASP then calculated the cells in r²SCAN+rVV10 at one k-point, without spin. A cell counts as relaxed if no force is over 0.15 eV/Å. A learned potential proposes how the ions follow a strain or a field, and directions in which it slides are pinned. That can leave one cell's modulus a fifth too high. The moduli are Voigt's averages, an upper bound. Neighbours are counted within 0.4 Å of the sum of their covalent radii but not across four-membered rings, and their means are over the atoms. The mean bond length averages each kind of bond's median. The formation energy is from the elements' crystals and molecules, whose runs had their own cutoff and k-meshes, with no correction. The electrons' responses are plain r²SCAN's. The spectrum is of independent electrons on a finer mesh, with the empty bands raised by HSE06's shift. Tauc's line is fitted where α is 100,000 to 400,000 per cm. The index is at 1550 nm, from that spectrum alone. The index leaves out the defects' absorption, below the Tauc gap or under 0.25 eV in r²SCAN. A nearly gapless cell's index can be a fifth from the others'.", "check_against_measurements": {"summary": "Against measurements on chalcogenide films and glasses, this method's mean error, and its root-mean-square error in a change, were: density 3% low and 4% (32 cases, and 1 with no value); Young's modulus 14% low and 20% (32 cases); index 7% high and 11% (18 cases); dielectric constant κ 4% high and 24% (8 cases, and 2 with no value); Tauc gap 22% low and 29% (27 cases). Over amorphous materials of all sorts, they were 1% high and 2% for 50 bond lengths, and 1% high and 13% for 53 coordination numbers. Between like materials the Tauc gap did no better than predicting no change. There were too few cases to judge dielectric constant κ. No formation energy or thermal conductivity was compared.", "properties": {"density": {"bar": "met", "least_change_taken_as_resolved": "10%"}, "Young's modulus": {"bar": "missed, with an error in a change of 20%, against a bar of 13% and 44% for predicting no change", "least_change_taken_as_resolved": "22%"}, "refractive index": {"bar": "missed, with an error in a change of 11%, against a bar of 3.5% and 22% for predicting no change", "least_change_taken_as_resolved": "13%"}, "mean bond length": {"bar": "missed, with an error in a change of 2.7% among films, against a bar of 2% and 22% for predicting no change", "least_change_taken_as_resolved": "4%"}, "mean coordination number": {"bar": "missed, with an error in a change of 13% (15% among films), against a bar of 10% and 69% for predicting no change", "least_change_taken_as_resolved": "17%"}}, "failed": {"Tauc gap, between like materials": "an error in a change of 29%, against a bar of 9% and 24% for predicting no change"}}, "atoms_in_the_cell": {"Ge": 33, "Se": 61, "Te": 6}, "density_g_per_cm3": 4.234, "mean_coordination": 2.62, "mean_bond_length_angstrom": 2.405, "formation_energy_ev_per_atom": -0.17, "failures": ["It gave no elastic constants. They came out unstable, which this method's noise can cause."], "structure_from_the_learned_potential": {"cubic_cell_side_angstrom": 14.633, "positions_angstrom": {"Ge": [[9.183, 13.944, 13.589], [11.403, 5.156, 6.37], [8.506, 7.609, 0.433], [8.071, 10.641, 0.405], [14.181, 6.896, 8.031], [5.882, 8.602, 9.389], [12.0, 13.157, 4.337], [3.336, 0.752, 1.003], [10.35, 5.159, 13.138], [10.83, 0.14, 11.252], [3.442, 3.941, 0.266], [1.707, 14.127, 9.707], [0.721, 7.579, 4.129], [4.859, 10.986, 6.737], [8.274, 3.405, 6.933], [13.604, 10.393, 2.352], [1.743, 7.98, 1.315], [11.095, 1.579, 6.099], [4.04, 13.365, 3.947], [2.279, 13.285, 6.819], [1.5, 6.108, 12.912], [9.811, 3.998, 3.304], [8.253, 2.609, 0.239], [13.412, 11.958, 11.202], [7.958, 9.475, 6.972], [2.465, 11.996, 0.963], [12.818, 5.866, 11.506], [10.03, 11.421, 5.894], [8.739, 1.627, 8.636], [5.311, 2.789, 8.798], [11.894, 9.389, 13.489], [6.495, 5.18, 2.249], [4.547, 6.071, 10.393]], "Se": [[2.963, 2.702, 8.332], [4.101, 11.592, 13.957], [0.74, 10.175, 0.612], [5.858, 4.096, 10.695], [8.791, 9.2, 13.26], [10.118, 2.26, 10.437], [12.123, 7.332, 6.978], [14.18, 7.488, 12.59], [11.885, 4.861, 4.033], [5.973, 3.862, 6.748], [1.387, 14.043, 0.585], [14.063, 9.539, 4.546], [12.558, 11.76, 13.391], [10.341, 2.598, 1.425], [3.055, 7.528, 14.055], [4.52, 5.408, 3.582], [10.024, 14.605, 7.468], [9.688, 12.777, 3.986], [13.492, 12.759, 2.542], [13.854, 5.029, 9.533], [2.246, 5.687, 10.688], [5.217, 10.883, 9.125], [3.969, 1.786, 13.682], [1.073, 4.147, 14.074], [6.403, 6.483, 0.272], [6.575, 0.768, 9.126], [8.362, 5.846, 3.554], [2.874, 11.436, 3.211], [8.318, 4.001, 12.964], [11.854, 9.24, 1.37], [6.579, 2.862, 1.889], [9.015, 2.263, 4.894], [0.236, 13.86, 7.816], [12.29, 11.961, 6.375], [12.402, 3.984, 12.916], [8.176, 8.251, 8.962], [12.794, 14.069, 10.186], [10.578, 6.617, 11.261], [10.504, 6.331, 0.555], [11.178, 0.588, 13.57], [0.056, 6.513, 2.075], [2.896, 8.247, 3.341], [8.384, 11.746, 7.551], [9.519, 12.457, 0.747], [4.595, 7.006, 8.214], [2.389, 0.108, 4.94], [9.185, 5.546, 7.088], [5.558, 7.845, 11.62], [9.145, 13.097, 11.367], [3.787, 13.762, 8.566], [5.159, 14.334, 2.116], [7.277, 0.64, 13.944], [5.772, 12.899, 5.542], [2.357, 2.582, 2.286], [8.424, 9.145, 2.244], [5.91, 9.092, 5.783], [9.708, 9.108, 5.453], [12.627, 0.816, 4.507], [2.519, 10.941, 6.363], [12.197, 3.201, 7.459], [0.225, 9.006, 8.886]], "Te": [[1.935, 1.985, 10.542], [12.573, 9.946, 9.663], [1.377, 12.117, 11.324], [5.607, 10.359, 1.026], [4.014, 3.014, 4.3], [1.211, 6.022, 6.189]]}}, "structure_relaxed_by_dft": {"cubic_cell_side_angstrom": 14.628, "positions_angstrom": {"Ge": [[9.046, 13.996, 13.441], [11.275, 5.349, 6.314], [8.568, 7.558, 0.433], [8.101, 10.667, 0.292], [14.092, 6.914, 8.188], [5.963, 8.658, 9.426], [12.061, 13.25, 4.346], [3.374, 0.659, 0.984], [10.401, 4.965, 13.276], [10.771, 0.143, 11.119], [3.491, 3.881, 0.331], [1.687, 14.124, 9.688], [0.539, 7.549, 4.208], [4.894, 10.963, 6.728], [8.271, 3.466, 6.71], [13.589, 10.433, 2.449], [1.696, 7.938, 1.404], [11.002, 1.737, 5.896], [4.092, 13.285, 3.903], [2.31, 13.283, 6.787], [1.551, 6.117, 12.974], [9.872, 4.463, 2.819], [8.351, 2.176, 0.494], [13.306, 11.951, 11.218], [8.019, 9.493, 6.974], [2.489, 11.899, 0.944], [12.866, 5.801, 11.632], [10.054, 11.456, 5.817], [8.766, 1.737, 8.45], [5.354, 2.842, 8.754], [11.88, 9.404, 13.648], [6.582, 5.193, 2.248], [4.658, 6.087, 10.458]], "Se": [[2.981, 2.748, 8.336], [4.003, 11.466, 13.834], [0.682, 10.131, 0.667], [5.97, 4.095, 10.688], [9.004, 9.153, 13.246], [10.11, 2.288, 10.294], [12.002, 7.425, 7.285], [14.216, 7.47, 12.685], [11.807, 5.459, 4.043], [5.925, 3.946, 6.69], [1.424, 13.965, 0.568], [13.936, 9.53, 4.646], [12.428, 11.809, 13.407], [10.121, 1.283, 1.657], [3.088, 7.513, 14.181], [4.468, 5.382, 3.414], [10.075, 0.081, 7.333], [9.76, 12.858, 3.938], [13.653, 12.79, 2.66], [13.877, 4.989, 9.641], [2.339, 5.745, 10.754], [5.265, 10.93, 9.111], [3.97, 1.735, 13.673], [1.131, 4.139, 14.112], [6.551, 6.332, 0.134], [6.627, 0.832, 9.02], [8.177, 6.123, 3.663], [2.921, 11.348, 3.192], [8.518, 3.61, 13.189], [11.685, 9.485, 1.559], [6.647, 2.842, 2.025], [9.072, 2.474, 4.64], [0.259, 13.863, 7.761], [12.287, 12.024, 6.387], [12.525, 3.914, 13.048], [8.278, 8.362, 9.023], [12.668, 13.917, 9.987], [10.587, 6.45, 11.394], [10.618, 6.34, 0.62], [11.049, 0.654, 13.431], [14.549, 6.541, 2.094], [2.751, 8.175, 3.491], [8.387, 11.793, 7.473], [9.301, 12.618, 0.735], [4.703, 7.025, 8.266], [2.437, 0.061, 4.872], [9.058, 5.642, 7.093], [5.668, 7.887, 11.663], [9.07, 13.078, 11.239], [3.784, 13.782, 8.561], [5.221, 14.247, 2.069], [7.083, 0.62, 13.769], [5.812, 12.843, 5.515], [2.389, 2.48, 2.267], [8.312, 9.163, 2.166], [5.94, 9.032, 5.838], [9.745, 9.129, 5.416], [12.701, 0.897, 4.503], [2.549, 10.923, 6.357], [12.091, 3.333, 7.291], [0.201, 9.016, 9.036]], "Te": [[1.904, 2.001, 10.496], [12.503, 9.861, 9.781], [1.293, 12.124, 11.316], [5.626, 10.186, 0.772], [4.036, 3.045, 4.298], [1.078, 6.066, 6.296]]}}, "run_times": ["melt and quench on a learned NEP in LAMMPS, and an anneal on PET-MAD-S 1.6, 6 runs (100 atoms): 751 to 800 s each on 4 vCPUs (Intel Xeon).", "r²SCAN+rVV10 relaxation in VASP, 6 runs (100 atoms): 606 to 2,654 s each on 16 vCPUs (AMD EPYC).", "r²SCAN response to a field in VASP, 4 runs (100 atoms): 1,978 to 3,000 s each on 16 vCPUs (AMD EPYC).", "r²SCAN+rVV10 force constants in VASP, 4 runs (100 atoms): 586 to 757 s each on 16 vCPUs (AMD EPYC, Intel Xeon).", "r²SCAN+rVV10 elastic constants in VASP, 5 runs (100 atoms): 675 to 1,678 s each on 16 vCPUs (AMD EPYC, Intel Xeon).", "HSE06 levels in VASP, 4 runs (100 atoms): 151 to 263 s each on 16 vCPUs (AMD EPYC, Intel Xeon).", "r²SCAN optical spectrum in VASP, 4 runs (100 atoms): 416 to 832 s each on 16 vCPUs (AMD EPYC).", "r²SCAN+rVV10 elastic constants in VASP, with no result: 1,046 s on 16 vCPUs (Intel Xeon)."]}